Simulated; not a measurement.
{"formula": "Cu2PdSiTe4", "space_group": "I-42m", "property": "electric field gradients and quadrupole couplings", "method": {"name": "r²SCAN+rVV10", "program": "our DFT code", "known_error": "In our tests on 74 crystals, 83 quadrupole couplings of various elements lay typically 10% from the measured ones, and within 25% four times in five, though small ones can be far off."}, "notes": ["The gradients are for atoms at rest. Vzz is the tensor's principal value of largest size. A coupling is the size of eQVzz/h, for the isotope's tabulated quadrupole moment Q (Stone, IAEA, INDC(NDS)-0833, 2021).", "Spin–orbit coupling is left out, which can move the gradients at and beside Te. In our tests it moved some heavy elements' by next to nothing, and Bi's in Bi₂Se₃ by over half.", "The gradient at Pd is what is left of large parts that cancel. In our repeats of gradients over 0.3 × 10²¹ V/m² that passed our other checks, our DFT code's and VASP's sizes differed by over a quarter at 3 of 36 sites of Pd and 12 of 55 of Pt."], "caution": "Some of these results are doubtful; see the notes after them.", "values": {"sites": {"Cu": {"Vzz_1e21_V_per_m2": -0.58, "asymmetry": 0.0, "Vzz_axis": "along c", "isotope": "63Cu", "quadrupole_coupling_size_MHz": 3.07, "highest_NQR_line_MHz": 1.54}, "Pd": {"Vzz_1e21_V_per_m2": 2.32, "asymmetry": 0.0, "isotope": "105Pd", "quadrupole_coupling_size_MHz": 37.0, "highest_NQR_line_MHz": 11.1}, "Si": {"Vzz_1e21_V_per_m2": -0.13, "asymmetry": 0.0}, "Te": {"Vzz_1e21_V_per_m2": 32.9, "asymmetry": 0.35}}}, "structure": {"cell": {"a": 6.024, "c": 11.351}, "sites": [["Cu", "4d", 0, 0.5, 0.25], ["Pd", "2a", 0, 0, 0], ["Si", "2b", 0, 0, 0.5], ["Te", "8i", 0.2446, 0.2446, 0.3715]], "relaxed_in": "r²SCAN+rVV10", "starting_structure": "a calculated one from the Alexandria database"}, "ground_state": {"method": "r²SCAN+rVV10", "program": "our DFT code", "energy_above_hull_meV_per_atom": 111, "magnetic_order": "none"}, "notes_on_the_results": {"notes": ["By Löwdin's projections, Cu's d orbitals hold 9.77 electrons, and dxy + dx²−y² − (dxz + dyz)/2 − dz² is −0.02, with z along the axis of Vzz. These counts move charge from anions to cations, so they compare only between sites with like neighbours, and to about 0.03 electron. A positive imbalance makes Vzz more positive, but uneven p orbitals, which aren't counted, often outweigh it.", "At Pd, Si and Te, a coarser mesh of k-points may change the gradient by up to a quarter, or by 0.04 × 10²¹ V/m² where it is small."]}, "run_times": {"this_property": ["Our DFT code, r²SCAN+rVV10 single point with electric field gradients, 2 runs (8 atoms): 22 s (2,025 k-points) and 26 s (972 k-points) on 16 vCPUs.", "Our DFT code, r²SCAN+rVV10 single point (8 atoms, 432 k-points): 54 s on 4 vCPUs (Intel Xeon).", "Together these used 16 vCPU-minutes."]}}